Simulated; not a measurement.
{"material": "Pnma PtSi(101) on Pm-3m LuPd(111)", "family": "joints between two conductors", "design": {"substrate": "LuPd", "film": "PtSi", "fit": 1}, "method": "One abrupt interface between two stoichiometric slabs in vacuum, at 0 K, with the film strained to the substrate. Indices are on the axes of each space group's standard setting. Each crystal was relaxed beforehand in r²SCAN+rVV10 in VASP. The learned potential PET-MAD ranked its faces and endings, and with D3 chose the arrangement, and but for magnetic metals and some other magnets set the film's thinning and inner displacements and each slab's far face, which DFT holds as they are. r²SCAN+rVV10 in our DFT code (PAW, 480 eV, dipole correction) relaxed up to 6 Å on each side of the interface, and the same atoms of each slab alone, for up to three pairs of endings. The values are those of the pair with the highest work of separation less the cost of its two cuts, which is the potential's less what the bare slabs gain in DFT.", "check_against_measurements": {"summary": "The works were compared with published values for 30 pairs. The 6 pairs of solid elements, whose values rest on estimated surface energies, were 0.27 J/m² off (root mean square), but the 24 of a metal on a carbide, nitride or boride, mostly measured as liquid drops and then raised by 28% (the median by which the solid metals' calculated surface energies exceed their liquids' measured surface tensions), were 1.3 J/m² too high on average, and their differences hardly beat predicting none (1.15 against 1.26 J/m²). The work functions of 41 faces, nearly all of elements, were 0.31 eV off, and 0.11 eV too low on average. Works between other compounds, and the distance, are unchecked. About a fifth of the library was added after this comparison: most of its magnets, ordered alloys and semimetals, every crystal of over 24 atoms, and those with Pr, Nd or a noble gas.", "properties": {"work of separation": {"bar": "missed, with an error in a change of 1.18 J/m², against a bar of 0.45 and 1.44 for predicting no change", "least_change_taken_as_resolved": "1.45 J/m²"}, "contact potential": {"bar": "missed, with an error in a change of 0.41 eV, against a bar of 0.30 and 0.82 for predicting no change", "least_change_taken_as_resolved": "0.45 eV"}}}, "known_limit": "Where our DFT code holds a lanthanide's 4f shell in the core, it uses pslibrary's PAW files with an added f projector. That projector was set by agreement with VASP, so a repeat in VASP isn't wholly independent.", "warnings": ["The 4f electrons of Lu are held in the core, as for a trivalent atom, by pslibrary's PAW files with an added f projector that was set by agreement with VASP.", "Nothing tests how far the two crystals would react in time, or whether this interface could be grown. Other faces, endings or oxygen contents can give very different values."], "substrate": {"formula": "LuPd", "space_group": "Pm-3m", "lattice_lengths_A": [3.395, 3.395, 3.395], "face": "(111)", "cells_in_the_ending": 1, "outer_planes_before_relaxing": "Lu, Pd at 1.0 Å, Lu at 2.0 Å, Pd at 2.9 Å", "on_the_relaxed_bare_face": "each element's outermost atom lies at a depth of 0.0 Å for Lu and 1.0 Å for Pd", "bare_work_function_eV": 2.8}, "film": {"formula": "PtSi", "space_group": "Pnma", "lattice_lengths_A": [5.611, 3.606, 5.932], "face": "(101)", "cells_in_the_ending": 1, "outer_planes_before_relaxing": "Pt₂Si, Si at 0.9 Å, Si at 1.7 Å, Pt₂Si at 2.5 Å", "on_the_relaxed_bare_face": "each element's outermost atom lies at a depth of 0.0 Å for Si and 0.1 Å for Pt", "note": "The lattice lengths are the unstrained crystal's, and the bare levels the strained film's.", "bare_work_function_eV": 5.07}, "fit": "4 cells of PtSi(101) on 6 of LuPd(111), with [10-1] along [1-21], in 119.8 Å² and 168 atoms; the film is strained by +1.9% and −0.1% in the plane and −0.5% along its normal", "values": {"work_of_separation_J_per_m2": 3.02, "shortest_distance_across_A": 2.56, "contact_potential_eV": 2.28}, "standard_errors": {"work_of_separation_J_per_m2": 0.05, "contact_potential_eV": 0.58, "shortest_distance_across_A": 0.08}, "definitions": {"work_of_separation_J_per_m2": "The energy to part the interface into two relaxed slabs, with the film still strained.", "shortest_distance_across_A": "The shortest distance between an atom of the substrate and one of the film.", "contact_potential_eV": "The film's work function less the substrate's, on the bare faces that join.", "standard_errors": "Rough allowances for tied endings, a field in a slab, charge in r²SCAN's bands or a semimetal's gap on the k-mesh. They aren't statistical, and leave out the method's own error."}, "search": ["the learned potential PET-MAD, with D3's dispersion, relaxed 32 placings of 2 pairs of endings, and has a work of separation of 3.09 J/m² for this one", "LuPd ends, before relaxing and in one cell of its face, in Lu, Pd at 1.0 Å, Lu at 2.0 Å, Pd at 2.9 Å", "PtSi ends, before relaxing and in one cell of its face, in Pt₂Si, Si at 0.9 Å, Si at 1.7 Å, Pt₂Si at 2.5 Å"], "other_endings": ["in the same DFT with LuPd ending in Pd, Lu at 1.0 Å, Pd at 2.0 Å, Lu at 2.9 Å, which ranks 0.09 J/m² behind: contact potential +1.12 eV and work of separation 2.93 J/m², with a bare work function of 3.96 eV for LuPd and Si–Pd nearest across (its joined cell's furthest atom, of Pd, moved 0.82 Å)", "another pair of endings ties with the first, in this ranking or in the potential's alone, so its values could have come first"], "bonding": "shortest distance across 2.56 Å (Si–Pd, the film's atom first); contacts within 1.17 times their covalent radii and 0.7 Å of both atoms' shortest: Si–Pd 1.7 per nm² at 2.56–2.59 Å, Si–Lu 11.7 per nm² at 2.67–3.25 Å, Pt–Lu 19.2 per nm² at 2.75–3.50 Å, Pt–Pd 6.7 per nm² at 2.77–3.18 Å", "structure": {"cell_A": [[0.0, 8.317, 0.0], [-14.406, 0.0, 0.0], [0.0, 0.0, 35.84]], "symbols": "Pd Lu Pd Lu Pd Lu Pd Lu Pd Lu Pd Lu Pd Lu Pd Lu Pd Lu Pd Lu Pd Lu Pd Lu Pd Lu Pd Lu Pd Lu Pd Lu Pd Lu Pd Lu Pd Lu Pd Lu Pd Lu Pd Lu Pd Lu Pd Lu Pd Lu Pd Lu Pd Lu Pd Lu Pd Lu Pd Lu Pd Lu Pd Lu Pd Lu Pd Lu Pd Lu Pd Lu Pt Pt Si Si Si Si Pt Pt Pt Pt Si Si Si Si Pt Pt Pt Pt Si Si Si Si Pt Pt Pt Pt Si Si Si Si Pt Pt Pt Pt Si Si Si Si Pt Pt Pt Pt Si Si Si Si Pt Pt Pt Pt Si Si Si Si Pt Pt Pt Pt Si Si Si Si Pt Pt Pt Pt Si Si Si Si Pt Pt Pt Pt Si Si Si Si Pt Pt Pt Pt Si Si Si Si Pt Pt Pt Pt Si Si Si Si Pt Pt", "substrate_atoms": 72, "positions_from_the_learned_potential_A": [[-9.61, 2.77, 6.71], [-7.21, 1.38, 7.25], [-9.61, 8.32, 8.37], [-9.61, 2.77, 9.35], [-7.21, 1.39, 10.19], [-9.61, 8.32, 11.26], [-9.61, 2.8, 12.29], [-7.17, 1.44, 13.07], [-9.56, 8.29, 14.07], [-9.95, 2.41, 15.13], [-7.05, 1.68, 15.72], [-8.7, 0.58, 17.54], [-12.01, 6.93, 6.71], [-9.61, 5.54, 7.25], [-12.01, 4.16, 8.37], [-12.01, 6.93, 9.35], [-9.61, 5.54, 10.19], [-12.01, 4.16, 11.26], [-12.0, 6.86, 12.37], [-9.66, 5.51, 13.5], [-11.99, 4.02, 14.0], [-12.01, 7.53, 15.43], [-9.7, 6.38, 16.39], [-11.96, 4.43, 16.83], [-4.81, 2.77, 6.71], [-2.41, 1.38, 7.25], [-4.81, 8.32, 8.37], [-4.81, 2.77, 9.35], [-2.41, 1.39, 10.19], [-4.81, 8.32, 11.26], [-4.78, 2.84, 12.36], [-2.43, 1.38, 13.09], [-4.79, 0.12, 14.18], [-4.7, 3.28, 15.67], [-2.44, 1.57, 15.74], [-4.8, 0.43, 17.02], [-7.21, 6.93, 6.71], [-4.81, 5.54, 7.25], [-7.21, 4.16, 8.37], [-7.21, 6.93, 9.35], [-4.81, 5.54, 10.19], [-7.21, 4.16, 11.26], [-7.25, 6.88, 12.3], [-4.8, 5.6, 13.25], [-7.14, 4.17, 14.15], [-7.22, 7.05, 15.13], [-5.07, 5.92, 16.23], [-8.0, 4.14, 16.9], [-0.01, 2.77, 6.71], [-12.01, 1.38, 7.25], [-0.01, 8.32, 8.37], [-0.01, 2.77, 9.35], [-12.01, 1.39, 10.19], [-0.0, 8.32, 11.26], [-0.0, 2.81, 12.27], [-12.0, 1.3, 12.94], [-0.16, 8.25, 14.17], [-14.0, 2.4, 15.1], [-11.95, 1.4, 17.05], [-0.72, 0.52, 17.5], [-2.41, 6.93, 6.71], [-0.01, 5.54, 7.25], [-2.41, 4.16, 8.37], [-2.41, 6.93, 9.35], [-0.01, 5.54, 10.19], [-2.4, 4.16, 11.26], [-2.37, 6.87, 12.39], [-14.35, 5.52, 13.51], [-2.35, 4.1, 14.15], [-2.5, 6.86, 15.33], [-14.27, 6.29, 16.38], [-1.44, 4.03, 16.99], [-2.93, 3.74, 29.05], [-1.12, 7.8, 29.01], [-1.12, 5.34, 29.13], [-1.12, 1.89, 28.51], [-2.92, 8.12, 27.59], [-2.91, 4.61, 26.9], [-2.93, 2.13, 26.68], [-1.11, 6.21, 26.64], [-2.92, 8.02, 25.16], [-1.12, 3.82, 25.1], [-1.12, 1.38, 24.99], [-1.12, 6.23, 24.28], [-2.92, 4.13, 23.51], [-2.87, 0.66, 22.84], [-2.89, 6.53, 22.69], [-1.1, 2.31, 22.59], [-2.88, 3.96, 21.13], [-1.03, 8.23, 20.92], [-1.18, 5.78, 20.87], [-1.21, 2.35, 20.09], [-2.99, 0.11, 19.47], [-3.39, 4.71, 18.86], [-3.24, 2.32, 18.5], [-1.71, 6.42, 18.58], [-6.53, 3.74, 29.05], [-4.72, 7.8, 29.01], [-4.72, 5.34, 29.13], [-4.72, 1.89, 28.51], [-6.52, 8.12, 27.59], [-6.51, 4.61, 26.9], [-6.53, 2.13, 26.68], [-4.71, 6.21, 26.64], [-6.52, 8.02, 25.16], [-4.72, 3.82, 25.1], [-4.72, 1.38, 24.99], [-4.72, 6.23, 24.28], [-6.52, 4.13, 23.51], [-6.56, 0.66, 22.84], [-6.57, 6.53, 22.69], [-4.72, 2.33, 22.71], [-6.55, 3.98, 21.12], [-4.73, 8.17, 21.26], [-4.71, 5.63, 21.09], [-4.73, 2.19, 20.36], [-6.46, 0.09, 19.51], [-6.04, 4.74, 18.79], [-6.27, 2.35, 18.55], [-4.69, 6.72, 18.86], [-10.13, 3.74, 29.05], [-8.32, 7.8, 29.01], [-8.32, 5.34, 29.13], [-8.32, 1.89, 28.51], [-10.12, 8.12, 27.59], [-10.12, 4.61, 26.9], [-10.13, 2.13, 26.68], [-8.32, 6.21, 26.64], [-10.12, 8.02, 25.16], [-8.33, 3.82, 25.1], [-8.32, 1.38, 24.99], [-8.32, 6.23, 24.28], [-10.12, 4.13, 23.51], [-10.09, 0.7, 22.86], [-10.11, 6.56, 22.69], [-8.32, 2.31, 22.6], [-10.11, 4.22, 21.1], [-8.45, 8.24, 20.92], [-8.25, 5.79, 20.84], [-8.27, 2.38, 20.1], [-10.49, 0.51, 19.51], [-9.96, 5.39, 18.72], [-10.15, 2.9, 18.6], [-7.74, 6.44, 18.56], [-13.73, 3.74, 29.05], [-11.92, 7.8, 29.01], [-11.93, 5.34, 29.13], [-11.92, 1.89, 28.51], [-13.72, 8.12, 27.59], [-13.72, 4.61, 26.9], [-13.73, 2.13, 26.68], [-11.92, 6.21, 26.64], [-13.72, 8.02, 25.16], [-11.93, 3.82, 25.1], [-11.92, 1.38, 24.99], [-11.92, 6.23, 24.28], [-13.72, 4.13, 23.51], [-13.75, 0.7, 22.86], [-13.75, 6.57, 22.69], [-11.91, 2.4, 22.69], [-13.7, 4.23, 21.11], [-11.92, 8.25, 21.31], [-11.91, 5.88, 20.82], [-11.92, 2.57, 20.27], [-13.38, 0.5, 19.53], [-13.9, 5.38, 18.75], [-13.73, 2.87, 18.64], [-11.94, 6.94, 18.56]], "relaxed_positions_A": [[-9.61, 2.77, 6.71], [-7.21, 1.38, 7.25], [-9.61, 8.32, 8.37], [-9.61, 2.77, 9.35], [-7.21, 1.39, 10.19], [-9.61, 8.32, 11.26], [-9.6, 2.81, 12.24], [-7.17, 1.44, 13.1], [-9.59, 8.26, 14.06], [-9.9, 2.41, 15.07], [-7.02, 1.68, 15.73], [-8.71, 0.61, 17.51], [-12.01, 6.93, 6.71], [-9.61, 5.54, 7.25], [-12.01, 4.16, 8.37], [-12.01, 6.93, 9.35], [-9.61, 5.54, 10.19], [-12.01, 4.16, 11.26], [-11.99, 6.87, 12.31], [-9.65, 5.51, 13.47], [-11.98, 3.98, 13.98], [-12.01, 7.55, 15.48], [-9.7, 6.33, 16.36], [-11.95, 4.41, 16.84], [-4.81, 2.77, 6.71], [-2.41, 1.38, 7.25], [-4.81, 8.32, 8.37], [-4.81, 2.77, 9.35], [-2.41, 1.39, 10.19], [-4.81, 8.32, 11.26], [-4.79, 2.84, 12.34], [-2.43, 1.39, 13.13], [-4.78, 0.16, 14.2], [-4.7, 3.27, 15.65], [-2.45, 1.59, 15.76], [-4.8, 0.42, 17.05], [-7.21, 6.93, 6.71], [-4.81, 5.54, 7.25], [-7.21, 4.16, 8.37], [-7.21, 6.93, 9.35], [-4.81, 5.54, 10.19], [-7.21, 4.16, 11.26], [-7.23, 6.9, 12.3], [-4.79, 5.62, 13.23], [-7.13, 4.19, 14.14], [-7.2, 7.05, 15.16], [-5.02, 5.95, 16.14], [-8.02, 4.14, 16.92], [-0.01, 2.77, 6.71], [-12.01, 1.38, 7.25], [-0.01, 8.32, 8.37], [-0.01, 2.77, 9.35], [-12.01, 1.39, 10.19], [-0.0, 8.32, 11.26], [-0.01, 2.8, 12.22], [-12.01, 1.3, 12.93], [-0.12, 8.26, 14.17], [-14.07, 2.46, 15.02], [-11.96, 1.55, 16.9], [-0.67, 0.52, 17.45], [-2.41, 6.93, 6.71], [-0.01, 5.54, 7.25], [-2.41, 4.16, 8.37], [-2.41, 6.93, 9.35], [-0.01, 5.54, 10.19], [-2.4, 4.16, 11.26], [-2.37, 6.88, 12.36], [-14.33, 5.55, 13.46], [-2.31, 4.12, 14.16], [-2.48, 6.88, 15.31], [-14.26, 6.24, 16.32], [-1.42, 4.02, 17.02], [-2.94, 3.67, 29.06], [-1.13, 7.74, 29.03], [-1.13, 5.28, 29.14], [-1.13, 1.83, 28.53], [-2.93, 8.06, 27.61], [-2.92, 4.55, 26.92], [-2.93, 2.07, 26.7], [-1.12, 6.15, 26.66], [-2.92, 7.96, 25.18], [-1.13, 3.76, 25.12], [-1.13, 1.32, 25.0], [-1.13, 6.17, 24.3], [-2.93, 4.07, 23.53], [-2.88, 0.61, 22.85], [-2.91, 6.49, 22.69], [-1.1, 2.26, 22.59], [-2.91, 3.92, 21.18], [-1.07, 8.19, 20.93], [-1.22, 5.73, 20.86], [-1.24, 2.33, 20.1], [-2.99, 0.08, 19.41], [-3.31, 4.73, 18.91], [-3.25, 2.35, 18.52], [-1.66, 6.43, 18.56], [-6.54, 3.67, 29.06], [-4.73, 7.74, 29.03], [-4.73, 5.28, 29.14], [-4.73, 1.83, 28.53], [-6.53, 8.06, 27.61], [-6.52, 4.55, 26.92], [-6.54, 2.07, 26.7], [-4.72, 6.15, 26.66], [-6.53, 7.96, 25.18], [-4.73, 3.76, 25.12], [-4.73, 1.32, 25.0], [-4.73, 6.17, 24.3], [-6.53, 4.07, 23.53], [-6.57, 0.61, 22.85], [-6.56, 6.49, 22.7], [-4.72, 2.25, 22.73], [-6.53, 3.94, 21.18], [-4.73, 8.12, 21.21], [-4.72, 5.63, 21.08], [-4.73, 2.14, 20.37], [-6.47, 0.08, 19.46], [-6.16, 4.75, 18.88], [-6.27, 2.37, 18.57], [-4.72, 6.62, 18.81], [-10.14, 3.67, 29.06], [-8.33, 7.74, 29.03], [-8.33, 5.28, 29.14], [-8.33, 1.83, 28.53], [-10.13, 8.06, 27.61], [-10.13, 4.55, 26.92], [-10.14, 2.07, 26.7], [-8.32, 6.15, 26.66], [-10.13, 7.96, 25.18], [-8.34, 3.76, 25.12], [-8.33, 1.32, 25.0], [-8.33, 6.17, 24.3], [-10.13, 4.07, 23.53], [-10.11, 0.66, 22.87], [-10.12, 6.52, 22.73], [-8.34, 2.27, 22.6], [-10.13, 4.22, 21.12], [-8.41, 8.19, 20.94], [-8.23, 5.74, 20.85], [-8.26, 2.37, 20.12], [-10.48, 0.46, 19.51], [-9.98, 5.36, 18.71], [-10.14, 2.89, 18.64], [-7.81, 6.45, 18.56], [-13.74, 3.67, 29.06], [-11.93, 7.74, 29.03], [-11.93, 5.28, 29.14], [-11.93, 1.83, 28.53], [-13.73, 8.06, 27.61], [-13.73, 4.55, 26.92], [-13.74, 2.07, 26.7], [-11.93, 6.15, 26.66], [-13.73, 7.96, 25.18], [-11.94, 3.76, 25.12], [-11.93, 1.32, 25.0], [-11.93, 6.17, 24.3], [-13.73, 4.07, 23.53], [-13.74, 0.66, 22.86], [-13.75, 6.53, 22.72], [-11.92, 2.38, 22.68], [-13.71, 4.23, 21.13], [-11.93, 8.21, 21.32], [-11.92, 5.86, 20.85], [-11.93, 2.55, 20.27], [-13.4, 0.46, 19.54], [-13.88, 5.36, 18.73], [-13.75, 2.86, 18.67], [-11.94, 6.9, 18.55]], "largest_force_eV_per_A": 0.05}, "run_times": ["structure search with the learned potential PET-MAD and D3 (168 atoms): 288 s on 16 vCPUs (Intel Xeon).", "r²SCAN+rVV10 relaxation of a slab in our DFT code, 4 runs (72 to 168 atoms): 581 to 2,514 s each on 16 vCPUs (AMD EPYC, Intel Xeon).", "r²SCAN+rVV10 single point of a slab in our DFT code, 4 runs (72 to 168 atoms): 254 to 1,847 s each on 16 vCPUs (Intel Xeon).", "r²SCAN+rVV10 relaxation of a slab in our DFT code (96 atoms): 181 s on 16 vCPUs (Intel Xeon).", "r²SCAN+rVV10 single point of a slab in our DFT code (96 atoms): 76 s on 16 vCPUs (Intel Xeon)."]}